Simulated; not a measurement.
{"defect": "a vacancy of O", "passivant": "F", "place": "1.1 Å into the amorphous HfO₂ from interface 1, monolayer MoS₂ under amorphous HfO₂", "stack": "amorphous HfO₂ on monolayer MoS₂", "series": ["the passivants of one O vacancy (at O160, a vacancy of O) in a stack of amorphous HfO₂ on monolayer MoS₂, by the passivant", "F at the O vacancy of amorphous HfO₂ in a stack of amorphous HfO₂ on monolayer MoS₂, by its depth at interface 1, monolayer MoS₂ under amorphous HfO₂", "F, at the vacancy that O160 leaves in a stack of amorphous HfO₂ on monolayer MoS₂, and in stacks of the same bonding, by the sheet's metal"], "model": "The clean cell has 198 atoms and is 12.7 × 11.0 Å in the plane. It repeats 6 Å of monolayer MoS₂ and 13 Å of amorphous HfO₂, with no vacuum. The periodic stack alternates unstrained monolayer MoS₂ with amorphous HfO₂, whose outermost O atoms are 11 Å apart, across van der Waals gaps. One S atom has a weak bond of 2.9 Å to an exposed Hf. The oxide's faces have 2.9 hydroxyl groups per nm². The oxide was melted and quenched alone, between flat walls, on the learned potential NEP89, and then annealed on the learned potential PET-MAD, while a restraint kept the film from polarising along the normal. This one was chosen from 8 that r²SCAN+rVV10 relaxed, by their energies, gaps, built-in fields and odd coordinations. r²SCAN+rVV10 aged it by keeping whichever of 252 local disturbances lowered it without ordering the glass further, and relaxed its atoms and its period. It is one model of many possible local structures.", "method": "Plane-wave PAW DFT in our DFT code, with waves that fade out about a cutoff of 510 eV and end at 561, the one k-point (¼, ¼, ¼) and 0.01 eV of Gaussian smearing. The meta-GGA r²SCAN and the screened hybrid HSE06 each relaxed all the atoms, at a fixed lattice. In this stack r²SCAN has rVV10 and HSE06 has D3(BJ), and the others have no dispersion. In the model that corrects for periodic images, the sheet has its bulk crystal's permittivities over one layer's spacing, and a further 0.6 Å of vacuum, with smoothed edges, parts it from the insulator on each side. That width was fitted to the far atoms' potentials in 58 charged states of such stacks with glasses, and in five with h-BN. The learned potential PET-MAD, which knows no charge, relaxed 58 starts of the bare defect and 42 with the passivant, and proposed their forms. Rough neutral single points, and then the relaxed states' orbitals, suggested which charges could be stable with the Fermi level between about -0.8 and 3.7 eV on HSE06's scale below. No charge past ±4 was tried, nor past ±2 in a cell that differs from the clean one only by an O atom or an added H. r²SCAN relaxed the likeliest forms, and any that were built by rule, with the charge +2, +1 or 0 when bare and +1, 0 or −1 with the passivant. In each charge that the bare defect or the passivated one held, it also relaxed any new form among the lowest two that another learned potential found from those forms and 32 or more distortions. For the bare and the passivated defect that search had two rounds, whose starts and forms are counted together, repeats included. The second had more and other distortions, and handed up to twice as many forms to r²SCAN. HSE06 relaxed the lowest of them, and further starts. Each charge's lowest state was then solved again with a free spin and a search for lower electronic states. A charge counts only if it stays at the defect, and its periodic images are removed by this study's own solution of Komsa and Pasquarello's model for layered dielectrics. The single points are only of the charges that HSE06 holds. So small a cell can't show a shallow level. A layer's band edges are calculated apart, in the same functional on a k-mesh, and lined up by the potential at its inner atoms. They are the bulk material's, and lack a thin layer's confinement, though a monolayer's are those of the lone sheet. A crystal's have r²SCAN's shift from spin–orbit coupling, which nothing else has, and a glass's lie in the tails of its bands. No energy has vibrations or temperature.", "known_errors": "Against 10 measured activation energies of H₂'s reaction with dangling bonds and of the H's loss, with zero-point terms, HSE06 was 0.35 eV off on average (16% of their size). That missed our marks, but beat predicting no change between like cases. The others' mean misses were: HISS 0.36 eV (17%), r²SCAN 0.39 eV (18%). At the Si and Ge of a channel, its barriers counted from H₂ in the gas were on average 0.33 eV too low (21%), and its energies to free an H atom 0.48 eV too high (18%). Some of the measured barriers count from H₂ dissolved in the oxide, which could move that first error by 0.1 eV (6%) either way. Those are all in Si, SiGe, SiC or SiO₂, and no other material's, passivant's or step's energy was checked. r²SCAN's anharmonic X–H stretches were on average 2.6% from 12 measured ones, some of them on free surfaces. That failed our check, as it did no better between like cases than predicting no change. Against 10 measured levels of dangling bonds at Si and SiC under SiO₂, HSE06 was 0.58 eV off on average (28% of the gap). That failed our check, as it did no better between like cases than predicting no change. On Si its +1/0 levels were on average 0.31 eV too low (28%), and its 0/−1 levels 0.13 eV too high (12%). On SiC those of a C adatom over a second-layer C, which may not be the measured centre, were 2.01 eV too high (62%). Against 46 measured levels of main-group defects in bulk crystals, placed in the middle of such stacks' channels, HSE06 gave a value for 43, and was 0.13 eV off on average (7% of the gap). That missed our marks, but beat predicting no change between like cases. Against 24 measured levels of transition metals placed likewise, HSE06 was 0.18 eV off on average (13% of the gap). That passed our check. Against 9 measured levels in insulators, which are less surely assigned, HSE06 gave a value for 7, and was 0.54 eV off on average (8% of the insulator's calculated gap), mostly too low. That missed our marks, but beat predicting no change between like cases. Against 36 measured valence offsets at insulators, HSE06 was 0.73 eV off on average (36% of their size), mostly too low. That missed our marks, but beat predicting no change between like cases. HSE06's isotropic hyperfine couplings were a median of 22% from 9 measured ones. That missed our marks, but beat predicting no change between like cases. A 4×4 k-mesh moved r²SCAN's formation energies of seven defects by up to 0.03 eV (about 1%) in a stack on Si that is 12 Å wide, and a Si vacancy's by 0.18 eV (about 5%) in one of 11 Å. The search for forms had one round unless the method says two, and it can miss a lower one, above all in a glass. After one round, a harder search put some charge over 0.1 eV lower in r²SCAN in 18 of 70 random defects, by 0.55 eV on average (19% of those formation energies) and up to 1.3. After two, a third round did so in 8 of 50 others, by 0.47 eV on average (23% of those formation energies) and up to 1.0. A state with fewer than two unpaired electrons had our DFT code's light search for lower electronic states, and its standard one lowered none of 180 such states. In 139 defects, VASP's r²SCAN levels on the same structures differed by 0.02 eV on average (0.8% of the first layer's HSE06 gap). In 73 cases drawn at random, a wider search from another seed found a passivated form over 0.1 eV lower in r²SCAN for 21, by up to 3.44 eV (74% of its binding energy). In 69 cases, VASP's r²SCAN binding energy on the same structures differed by 0.03 eV on average (0.5%).", "notes": ["The lone interstitial: In HSE06's charge −1 it brings the new bonds Hf56–F199, Hf83–F199, Hf91–O153 and Hf93–O130.", "Where a charge has rebonded, that goes into its binding and reaction energies too.", "Bare: In HSE06's charge +2 every held start rebonded, so that the defect left the site at which it was made, or spread into the glass. A level to a charge that stayed includes that rearrangement, which needn't be undone when the carrier returns.", "Bare: In HSE06's charge 0 a neighbouring S has moved into the vacant site and left its own, which makes another defect. So a level between such a charge and another joins two different defects.", "Bare: In HSE06's charge 0 the whole sheet has slid along the film, as only so small a cell allows. That is in its energy.", "Bare: No vacancy was annealed. An ionic glass can close up around an ionised one, so charge +2 may reach lower forms, which would raise its levels. In two bulk cells of amorphous IGZO, anneals gained 0.5 to 0.9 eV, though much of that may have been the glass's own ageing.", "Bare: The defect may have further levels in its own layer's wider gap, since a charge whose orbital lies in the bands of monolayer MoS₂ can't be kept on it here.", "Bare: At a level outside the gap of monolayer MoS₂, one of the two charges would in time give its carrier to those bands. It stays at the defect here, since this thin cell's gap is wider or its own atoms hold it.", "With the passivant: None of the other charges that were tried gave HSE06 a deep level in that range. This cell can't show a shallow level.", "With the passivant: The defect may have further levels in its own layer's wider gap, since a charge whose orbital lies in the bands of monolayer MoS₂ can't be kept on it here.", "Bare: In HSE06's charge 0 the atoms that have moved or rebonded reach nearly or right across the cell, so that form may need its own periodic images. "], "conventions": "Edges, levels and orbitals count from each functional's own valence edge of monolayer MoS₂, where that layer comes nearest to the bare defect, though a lone interstitial inside that layer counts from the edge at its own place. A built-in field makes that edge vary with depth, which moves any energy that changes the charge. A binding energy is what it takes to remove the passivant, and a reaction energy is negative where passivation gives energy off. An energy at an edge or at mid-gap has the Fermi level there in monolayer MoS₂, and each defect in its lowest held charge. Atoms keep their numbers in the clean stack, added ones follow those, and z runs across the layers. Each near atom is at its periodic image nearest the defect, so a bond may cross the cell's edge. An IAO charge is an atom's charge in our DFT code's intrinsic atomic orbitals.", "band_edges_eV": {"HSE06": {"monolayer MoS₂": {"valence": 0.0, "conduction": 2.12}, "amorphous HfO₂": {"valence": -0.83, "conduction": 4.73}}, "HISS": {"monolayer MoS₂": {"valence": 0.0, "conduction": 2.14}, "amorphous HfO₂": {"valence": -1.26, "conduction": 5.1}}, "TASK": {"monolayer MoS₂": {"valence": 0.0, "conduction": 1.76}, "amorphous HfO₂": {"valence": -0.36, "conduction": 4.95}}, "r²SCAN": {"monolayer MoS₂": {"valence": 0.0, "conduction": 1.73}, "amorphous HfO₂": {"valence": -0.42, "conduction": 3.99}}}, "binding_energy_eV": {"against a free F atom": {"at the valence edge": {"HSE06": 3.21, "HISS": 3.07, "r²SCAN": 3.85}, "at mid-gap": {"HSE06": 4.27, "HISS": 4.14, "r²SCAN": 4.71}, "at the conduction edge": {"HSE06": 5.33, "HISS": 5.22, "r²SCAN": 5.57}}, "against interstitial F, as found at one place 5.1 Å into the amorphous HfO₂": {"at the valence edge, where HSE06 gives that the charge −1": {"HSE06": 1.93, "r²SCAN": 1.84}, "at mid-gap, where HSE06 gives that the charge −1": {"HSE06": 1.93, "r²SCAN": 1.84}, "at the conduction edge, where HSE06 gives that the charge −1": {"HSE06": 1.93, "r²SCAN": 1.84}}}, "reaction_energy_at_mid-gap_eV": {"exchanging atoms with F₂ molecules": {"HSE06": -3.49, "HISS": -3.5, "r²SCAN": -3.85}, "from HF, giving off 1/2 H₂": {"HSE06": -0.59, "HISS": -0.46, "r²SCAN": -1.03}}, "effect on the gap of monolayer MoS₂": {"bare, it has the charge +2 across the gap, as a fixed charge or an ionised donor; with the passivant, it has the charge +1 across the gap, as a fixed charge or an ionised donor": ["HSE06", "HISS", "r²SCAN"]}, "lowest_held_charges_as_the_Fermi_level_rises_through_that_gap": {"bare": {"HSE06": ["+2"], "HISS": ["+2"], "TASK": ["+2"], "r²SCAN": ["+2"]}, "passivated": {"HSE06": ["+1"], "HISS": ["+1"], "r²SCAN": ["+1"]}}, "charge_transition_levels_eV": {"bare": {"+2/0": {"HSE06": 3.26, "TASK": 2.93, "r²SCAN": 2.67}}, "passivated": "No deep level was found."}, "agreement_of_the_functionals": {"spread_of_the_binding_energy_at_mid-gap": "0.57 eV, or 13% of HSE06's binding energy", "all_give_the_reaction_with_the_elements_one_sign": true, "all_give_one_effect_on_the_gap": true}, "bare_at_mid-gap_in_HSE06": [{"charge": "+2", "net_spin_moment_mu_B": 0, "atoms": [{"atom": "Hf69", "bonds_angstrom": {"O129": 1.959, "O190": 2.096, "O95": 2.114, "O124": 2.138, "O178": 2.187, "O166": 2.296}, "iao_charge": 1.61, "iao_charge_in_the_clean_stack": 1.56}, {"atom": "Hf75", "bonds_angstrom": {"O128": 1.949, "O166": 2.024, "O143": 2.033, "O95": 2.09, "O139": 2.105, "O132": 2.694}, "iao_charge": 1.52, "iao_charge_in_the_clean_stack": 1.46}, {"atom": "Hf52", "bonds_angstrom": {"O186": 2.05, "O174": 2.057, "O108": 2.079, "O168": 2.123, "O143": 2.133, "O159": 2.182}, "iao_charge": 1.58, "iao_charge_in_the_clean_stack": 1.61}, {"atom": "O95", "bonds_angstrom": {"Hf75": 2.09, "Hf69": 2.114, "Hf77": 2.18}, "bond_angles_degrees": [102.2, 107.4, 144.3], "iao_charge": -0.8, "iao_charge_in_the_clean_stack": -0.81}, {"atom": "Hf74", "bonds_angstrom": {"O99": 1.935, "O139": 1.972, "O144": 2.049, "O162": 2.068, "O98": 2.107}, "iao_charge": 1.55, "iao_charge_in_the_clean_stack": 1.54}, {"atom": "O143", "bonds_angstrom": {"Hf75": 2.033, "Hf67": 2.112, "Hf52": 2.133}, "bond_angles_degrees": [101.4, 121.4, 137.1], "iao_charge": -0.79, "iao_charge_in_the_clean_stack": -0.79}], "distances_across_the_defect_angstrom": {"Hf69–Hf75": 3.39}, "new_bonds_angstrom": {"Hf52–O143": 2.13, "Hf69–O95": 2.11, "Hf75–O132": 2.69}, "broken_bonds_angstrom": {"Hf52–O95": 3.86, "Hf74–O143": 3.5}, "largest_move_of_a_host_atom_angstrom": {"within 5 Å": 1.63, "beyond": 0.58}, "included_correction_for_periodic_images_eV": 0.22}], "passivated_in_HSE06": [{"charge": "+1", "net_spin_moment_mu_B": 0, "atoms": [{"atom": "F199", "bonds_angstrom": {"Hf69": 2.069, "Hf75": 2.182}, "bond_angles_degrees": [99.5], "iao_charge": -0.5}], "new_bonds_angstrom": {"Hf69–F199": 2.07, "Hf75–F199": 2.18}, "largest_move_of_a_host_atom_angstrom": {"within 5 Å": 0.2, "beyond": 0.09}, "included_correction_for_periodic_images_eV": 0.06, "near_atoms_angstrom": {"F199": [0.0, 0.0, 0.0], "Hf69": [0.65, -1.54, 1.22], "Hf75": [-1.48, 0.9, 1.32], "O166": [-1.32, -0.92, 2.1], "O95": [0.49, 1.14, 2.35], "O139": [-0.86, 2.7, 0.46], "S2": [-1.17, -0.67, -2.57], "O124": [2.67, -0.93, 1.1], "O128": [-3.06, 0.54, 0.23], "Hf77": [1.15, 2.74, 1.12], "S7": [2.02, -0.66, -2.56], "S10": [0.44, 2.09, -2.55], "O190": [-0.55, -3.21, 0.8], "O183": [2.85, 1.84, 0.62], "O178": [1.83, -3.2, 0.68], "O129": [0.74, -1.91, 3.15], "O127": [-3.24, -2.33, 0.07]}}], "higher_forms_with_the_passivant": {"charge +1": {"r²SCAN": [{"eV_higher": 0.46, "net_spin_moment_mu_B": 0, "new_bonds_angstrom": {"Hf69–F199": 2.02, "Hf75–O99": 2.43, "Hf75–O132": 2.23, "Hf77–F199": 2.6, "Hf92–O145": 2.6}, "broken_bonds_angstrom": {"Hf75–O95": 3.11, "Hf92–O174": 3.06}}]}}, "charges_tried_and_not_held_with_the_passivant": {"HSE06": {"0": "an electron lay in the stack's own empty states, wholly or in part"}, "r²SCAN": {"0": "an electron lay in the stack's own empty states, wholly or in part", "−1": "an electron lay in the stack's own empty states, wholly or in part"}}, "run_times": ["r²SCAN relaxation in our DFT code, 29 runs (197 to 199 atoms): 96 to 1,259 s each on 16 vCPUs (AMD EPYC, Intel Xeon).", "search of the defect's forms with the learned potential PET-MAD, 6 runs (197 to 199 atoms): 132 to 400 s each on 16 vCPUs (AMD EPYC, Intel Xeon).", "r²SCAN single point with a search for lower states in our DFT code, 5 runs (197 to 199 atoms): 414 to 791 s each on 16 vCPUs (AMD EPYC).", "r²SCAN rough single points on the proposed forms in our DFT code, 9 runs (197 to 199 atoms): 27 to 196 s each on 16 vCPUs (AMD EPYC).", "relaxations with a learned potential, and not DFT, 7 runs (197 to 199 atoms): 6 to 17 s each on one shared H100.", "HSE06 relaxation in our DFT code, 9 runs (197 to 199 atoms): 488 to 3,157 s each on 16 vCPUs (AMD EPYC).", "HSE06 single point with a search for lower states in our DFT code, 4 runs (197 to 198 atoms): 58 to 70 s each on one H200.", "HSE06 relaxation in our DFT code, 2 runs (197 atoms): 26 to 103 s each on one H200.", "HISS single point with a search for lower states in our DFT code, 3 runs (197 to 198 atoms): 81 to 287 s each on one H200.", "HISS single point with a search for lower states in our DFT code (198 atoms): 92 s on one H100.", "TASK single point with a search for lower states in our DFT code, 3 runs (197 to 198 atoms): 451 to 1,059 s each on 16 vCPUs (AMD EPYC).", "HSE06 relaxation in our DFT code (199 atoms): 29 s on one H100.", "HSE06 single point with a search for lower states in our DFT code (199 atoms): 1,063 s on 32 vCPUs (AMD EPYC)."]}